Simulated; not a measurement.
{"formula": "MgSnN2", "space_group": "Pna2_1", "property": "point defect", "of": {"defect": "interstitial H"}, "method": {"name": "r²SCAN supercell at one k-point, searched from several starting structures in PBEsol, corrected for its size, and set against HSE06's band edges", "program": "VASP 6.6.1, with our DFT code for the band edges and the permittivity, and pydefect 0.10.1 for the correction", "known_error": "Hydrogen's levels were 0.07 eV from measured ones on average in eight semiconductors; formation energies were 0.5 eV off for Schottky and Frenkel pairs, nearly all in halides, and a like calculation of neutral oxygen vacancies was 0.8 eV off."}, "notes": ["Charges from +1 to −1 were calculated, in a supercell of 64 atoms whose images lie 10.6 Å apart. There, at one mean-value k-point, away from Γ, VASP relaxed eleven defect structures with PBEsol, and then, with r²SCAN, the best at each charge that the defect held. A relaxation stops, often at its first step in the second functional, once it is predicted to gain under 4 meV more in the first or 8 meV in the second, and that gain is counted. One that runs out of steps may have up to 50 meV left. The size correction (after Kumagai and Oba) uses a static permittivity of 8.8 to 10.4 by axis.", "Only its likeliest places were calculated, so a lower one may have been missed. Only the nearest neighbours are listed, so longer bonds may be left out.", "The remaining notes are on the crystal's structure and ground state.", "The gap in r²SCAN is typically 20 to 30% too narrow, by our tests."], "caution": "Some of these results are doubtful; see the notes after them.", "structure": {"cell": {"a": 5.913, "b": 6.878, "c": 5.477}, "sites": [["Mg", "4a", 0.0831, 0.1246, 0], ["Sn", "4a", 0.0834, 0.6257, 0.0029], ["N", "4a", 0.0788, 0.6221, 0.382], ["N", "4a", 0.0852, 0.1276, 0.3843]], "relaxed_in": "r²SCAN", "starting_structure": "a calculated one from the Materials Project"}, "values": {"host_band_gap_eV": 2.27, "stable_charges": [1, 0], "transition_levels": [{"charges": "+1/0", "above_valence_band_eV": 2.24, "below_conduction_band_eV": 0.03, "kind": "shallow donor"}], "formation_energy_with_fermi_level_at_valence_band_top_eV": {"+1": -0.62, "0": 1.62}, "formation_energy_with_fermi_level_in_mid_gap_eV": 0.51, "growth_for_these_energies": {"favours_the_defect": "most", "chemical_potentials_from_elements_at_0_K_eV": {"H": -0.71}, "in_equilibrium_with": ["H₂ gas at 1000 K and 1 bar"]}}, "ground_state": {"method": "r²SCAN", "program": "our DFT code", "energy_above_hull_meV_per_atom": 0, "magnetic_order": "none"}, "notes_on_the_results": {"notes": ["Aligned by the mean electrostatic potential, HSE06's valence-band top lies 0.54 eV below r²SCAN's, and its conduction-band bottom 0.13 eV above r²SCAN's, whose gap is 1.59 eV with the supercell's settings. These values leave out spin–orbit coupling, which hardly changes the ground state's gap. Unless it is said below, a deep level stays put while those edges move, so its depth changes by that edge's shift.", "The level (+1/0) is shallow: no deeper state of its electron was found by a search that began in PBEsol, and a hydrogen-like model with a calculated band mass of 0.19 free-electron masses binds it by roughly 0.029 eV.", "At a charge of +1, it has 1 N at 1.04 Å.", "With the Fermi level at the valence-band top, the formation energy is 4.79 eV at a charge of −1. By these runs that charge is never stable, and in a larger cell the defect may not keep it.", "H₂ is taken as no richer than at 1000 K and 1 bar, and all else is at 0 K. With the Fermi level less than 0.62 eV above the valence-band top its energy is below zero, so it would form until it had pushed the Fermi level back."]}, "run_times": {"this_property": ["Our DFT code, r²SCAN single point (16 atoms, 48 k-points): 25 s on 4 vCPUs (AMD EPYC 7R43).", "Our DFT code, HSE06 single point (16 atoms, 54 k-points): 64 s on 16 vCPUs (Intel Xeon).", "Our DFT code, r²SCAN single point with band energies (16 atoms, 108 k-points, bands at 4 k-points): 27 s on 4 vCPUs (Intel Xeon Platinum 8488C).", "Our DFT code, r²SCAN DFPT Γ-point phonons, permittivity and Born charges with their ground state (16 atoms, 72 k-points, 294-point k-mesh for the density and further k-points of its own for the field's response): 64 s on 16 vCPUs (AMD EPYC).", "pydefect, finite-size charge corrections, 11 runs: 2 s each on 4 vCPUs (AMD EPYC), summing to 22 s.", "Its runs, timed or not, include those on the perfect crystal, and any on an element, but not those behind its hull of competing phases."]}}